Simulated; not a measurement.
{"material": "Pt(111) on Ta₂C(01−11) (anti-CdI₂ structure)", "family": "metal films on ceramics with which they would react", "design": {"metal": "Pt(111)", "substrate": "Ta2C(01-11)"}, "interface": "Pt(111) on Ta₂C(01−11) (anti-CdI₂ structure)", "metal_structure": "fcc", "model": "A clean film on a clean face, at 0 K. It is strained to a common cell with at least six of its atoms to a layer, and never to a smaller one or a multiple of that, even where the two lattices match, so it usually meets the face at many different sites. The work of adhesion is the work to part them, or twice the metal's surface energy if that is less. The contact angle follows from it by the Young–Dupré equation.", "method": "r²SCAN+rVV10 with PAW at 450 eV, in the DFT code. The learned potential PET-MAD searched for the face's reconstruction and the film's placing, and DFT relaxed the lowest that it found, with the ceramic's lower half held and the film's outer layers rigid. There is no dipole correction. Each material's crystal and surface energy, and an insulator's band edges, were calculated once beforehand, and aren't among this design's timed runs.", "check_against_measurements": {"summary": "This method failed its check. On 45 pairs that would react, changes in the work of adhesion were 1.3 J/m² from those of liquid drops, mostly read at second hand, where 0.45 was allowed and predicting none gives 0.94. Under half of the large changes had the right sign. The drops' works were divided by 0.78, for temperature. A real drop lies on the products of its reaction, while this film lies on the unreacted crystal. The angle was not scored, and the height and any barrier are unchecked.", "properties": {}}, "work_of_adhesion_J_per_m2": 4.2, "work_to_part_J_per_m2": 4.8, "work_to_part_before_sides_relax_J_per_m2": 5.48, "work_to_part_by_PET_MAD_J_per_m2": 4.16, "given_back_as_sides_relax_J_per_m2": {"film": 0.31, "ceramic": 0.37}, "contact_angle_degrees": 0, "metal_surface_energy_J_per_m2": 2.1, "ceramic_surface_energy_mean_of_both_faces_J_per_m2": 3.0, "first_layer_above_highest_ceramic_atom_angstrom": 2.09, "first_layer_to_nearest_ceramic_atom": {"Pt–Ta": {"least_angstrom": 2.55, "mean_angstrom": 2.68, "film_atoms": 13, "film_atoms_near_the_least": 13, "near_means_within_angstrom": 0.35}, "Pt–C": {"least_angstrom": 2.23, "mean_angstrom": 2.95, "film_atoms": 13, "film_atoms_near_the_least": 2, "near_means_within_angstrom": 0.35}}, "in_the_top_angstrom_of_a_cell_of_the_bare_face": "1 C and 2 Ta", "area_angstrom2": 87.1, "film_principal_strains": [0.0113, -0.0067], "angle_as_laid_between_film_shortest_in_plane_bond_and_face_shortest_repeat_degrees": 8.9, "k_mesh": [4, 2, 1], "crystals": ["Ta₂C is indexed in P-3m1, with a = 3.103 Å, c = 4.933 Å, as DFT relaxed it. It started from the Crystallography Open Database's entry 8101059, which PET-MAD relaxed first."], "structure_relaxed_by_PET_MAD": {"cell_angstrom": [[-4.654, -5.617, 0.0], [10.86, -5.617, 0.0], [0.0, 0.0, 27.5]], "elements": ["Ta", "Ta", "Ta", "Ta", "Ta", "C", "C", "C", "C", "C", "Ta", "Ta", "Ta", "Ta", "Ta", "Ta", "Ta", "Ta", "Ta", "Ta", "C", "C", "C", "C", "C", "Ta", "Ta", "Ta", "Ta", "Ta", "Ta", "Ta", "Ta", "Ta", "Ta", "C", "C", "C", "C", "C", "Ta", "Ta", "Ta", "Ta", "Ta", "Ta", "Ta", "Ta", "Ta", "Ta", "C", "C", "C", "C", "C", "Ta", "Ta", "Ta", "Ta", "Ta", "Pt", "Pt", "Pt", "Pt", "Pt", "Pt", "Pt", "Pt", "Pt", "Pt", "Pt", "Pt", "Pt", "Pt", "Pt", "Pt", "Pt", "Pt", "Pt", "Pt", "Pt", "Pt", "Pt", "Pt", "Pt", "Pt", "Pt", "Pt", "Pt", "Pt", "Pt", "Pt", "Pt", "Pt", "Pt", "Pt", "Pt", "Pt", "Pt", "Pt", "Pt", "Pt", "Pt", "Pt", "Pt", "Pt", "Pt", "Pt", "Pt", "Pt", "Pt", "Pt"], "positions_angstrom": [[0.0, -4.563, 5.564], [3.103, -4.563, 5.564], [-3.102, -4.563, 5.564], [6.206, -4.563, 5.564], [4.655, -10.181, 5.564], [-1.551, -3.072, 5.5], [1.552, -3.072, 5.5], [6.206, -8.689, 5.5], [4.654, -3.072, 5.5], [3.103, -8.689, 5.5], [0.0, -1.592, 5.847], [-1.551, -7.21, 5.847], [7.757, -7.21, 5.847], [1.552, -7.21, 5.847], [4.654, -7.21, 5.847], [-1.552, -3.292, 7.819], [1.551, -3.292, 7.819], [6.205, -8.91, 7.819], [4.654, -3.292, 7.819], [3.102, -8.91, 7.819], [-0.0, -1.761, 7.987], [3.103, -1.761, 7.987], [7.757, -7.378, 7.987], [1.551, -7.378, 7.987], [4.654, -7.378, 7.987], [9.308, -5.849, 8.174], [-3.103, -5.849, 8.174], [6.206, -5.849, 8.174], [-0.0, -5.849, 8.174], [3.103, -5.849, 8.174], [-0.016, -1.993, 10.189], [3.1, -1.976, 10.182], [7.743, -7.602, 10.198], [1.558, -7.58, 10.191], [4.656, -7.581, 10.198], [9.306, -6.082, 10.39], [-3.115, -6.088, 10.396], [6.218, -6.062, 10.386], [-0.001, -6.081, 10.398], [3.118, -6.064, 10.387], [-1.559, -4.581, 10.518], [1.556, -4.562, 10.489], [6.204, -10.181, 10.518], [4.67, -4.532, 10.481], [7.776, -4.537, 10.496], [9.245, -6.26, 12.621], [-3.158, -6.274, 12.624], [6.212, -6.162, 12.623], [0.042, -6.231, 12.659], [3.165, -6.165, 12.657], [-1.569, -4.811, 12.724], [1.573, -4.735, 12.64], [6.194, -10.385, 12.707], [4.698, -4.64, 12.614], [7.805, -4.663, 12.637], [0.015, -3.32, 12.863], [3.102, -3.255, 12.86], [7.806, -8.92, 12.909], [6.271, -3.233, 12.895], [4.745, -8.861, 12.922], [-3.232, -7.864, 14.902], [-6.892, -10.808, 14.949], [-6.04, -8.158, 14.97], [-1.563, -10.191, 15.195], [-0.557, -7.556, 14.972], [-4.242, -10.492, 15.14], [1.13, -9.817, 15.273], [-2.587, -12.741, 14.965], [2.975, -11.827, 14.964], [3.803, -9.271, 15.279], [0.12, -12.36, 14.908], [5.891, -11.272, 14.888], [1.936, -14.316, 15.173], [-4.632, -8.905, 17.409], [-3.657, -6.336, 17.34], [-7.346, -9.368, 17.404], [-2.876, -11.114, 17.474], [-1.915, -8.492, 17.416], [-5.603, -11.525, 17.402], [-0.133, -10.722, 17.501], [0.814, -8.088, 17.442], [1.683, -12.846, 17.454], [2.647, -10.308, 17.512], [-1.095, -13.274, 17.458], [4.472, -12.404, 17.401], [5.422, -9.843, 17.457], [-5.893, -9.972, 19.733], [-4.938, -7.379, 19.733], [-3.984, -4.787, 19.733], [-4.103, -12.132, 19.733], [-3.148, -9.54, 19.733], [-2.193, -6.947, 19.733], [-1.358, -11.7, 19.733], [-0.403, -9.107, 19.733], [0.432, -13.86, 19.733], [1.387, -11.268, 19.733], [2.342, -8.675, 19.733], [3.177, -13.428, 19.733], [4.132, -10.836, 19.733], [-3.427, -7.955, 22.0], [-7.126, -10.98, 22.0], [-6.171, -8.387, 22.0], [-1.636, -10.116, 22.0], [-0.682, -7.523, 22.0], [-4.381, -10.548, 22.0], [1.108, -9.684, 22.0], [-2.591, -12.708, 22.0], [2.898, -11.844, 22.0], [3.853, -9.251, 22.0], [0.154, -12.276, 22.0], [5.643, -11.412, 22.0], [1.944, -14.436, 22.0]]}, "structure_relaxed_by_DFT": {"cell_angstrom": [[-4.654, -5.617, 0.0], [10.86, -5.617, 0.0], [0.0, 0.0, 27.5]], "elements": ["Ta", "Ta", "Ta", "Ta", "Ta", "C", "C", "C", "C", "C", "Ta", "Ta", "Ta", "Ta", "Ta", "Ta", "Ta", "Ta", "Ta", "Ta", "C", "C", "C", "C", "C", "Ta", "Ta", "Ta", "Ta", "Ta", "Ta", "Ta", "Ta", "Ta", "Ta", "C", "C", "C", "C", "C", "Ta", "Ta", "Ta", "Ta", "Ta", "Ta", "Ta", "Ta", "Ta", "Ta", "C", "C", "C", "C", "C", "Ta", "Ta", "Ta", "Ta", "Ta", "Pt", "Pt", "Pt", "Pt", "Pt", "Pt", "Pt", "Pt", "Pt", "Pt", "Pt", "Pt", "Pt", "Pt", "Pt", "Pt", "Pt", "Pt", "Pt", "Pt", "Pt", "Pt", "Pt", "Pt", "Pt", "Pt", "Pt", "Pt", "Pt", "Pt", "Pt", "Pt", "Pt", "Pt", "Pt", "Pt", "Pt", "Pt", "Pt", "Pt", "Pt", "Pt", "Pt", "Pt", "Pt", "Pt", "Pt", "Pt", "Pt", "Pt", "Pt", "Pt"], "positions_angstrom": [[0.0, -4.563, 5.564], [3.103, -4.563, 5.564], [-3.102, -4.563, 5.564], [6.206, -4.563, 5.564], [4.655, -10.181, 5.564], [-1.551, -3.072, 5.5], [1.552, -3.072, 5.5], [6.206, -8.689, 5.5], [4.654, -3.072, 5.5], [3.103, -8.689, 5.5], [0.0, -1.592, 5.847], [-1.551, -7.21, 5.847], [7.757, -7.21, 5.847], [1.552, -7.21, 5.847], [4.654, -7.21, 5.847], [-1.552, -3.292, 7.819], [1.551, -3.292, 7.819], [6.205, -8.91, 7.819], [4.654, -3.292, 7.819], [3.102, -8.91, 7.819], [0.0, -1.761, 7.987], [3.103, -1.761, 7.987], [7.757, -7.378, 7.987], [1.551, -7.378, 7.987], [4.654, -7.378, 7.987], [9.308, -5.849, 8.174], [-3.103, -5.849, 8.174], [6.206, -5.849, 8.174], [0.0, -5.849, 8.174], [3.103, -5.849, 8.174], [-0.01, -1.988, 10.175], [3.107, -1.975, 10.172], [7.745, -7.601, 10.186], [1.561, -7.584, 10.183], [4.657, -7.587, 10.185], [9.303, -6.075, 10.37], [-3.108, -6.078, 10.369], [6.215, -6.061, 10.366], [0.003, -6.07, 10.374], [3.12, -6.059, 10.36], [-1.553, -4.558, 10.502], [1.56, -4.538, 10.461], [6.204, -10.173, 10.5], [4.673, -4.518, 10.46], [7.768, -4.528, 10.477], [9.249, -6.267, 12.572], [-3.132, -6.282, 12.56], [6.204, -6.177, 12.582], [0.068, -6.236, 12.604], [3.167, -6.176, 12.597], [-1.557, -4.806, 12.718], [1.585, -4.742, 12.61], [6.199, -10.402, 12.707], [4.709, -4.66, 12.583], [7.798, -4.685, 12.618], [0.049, -3.303, 12.835], [3.122, -3.267, 12.846], [7.811, -8.903, 12.88], [6.263, -3.236, 12.904], [4.731, -8.863, 12.899], [-3.198, -7.832, 14.838], [-6.782, -10.746, 14.846], [-6.003, -8.094, 14.906], [-1.542, -10.149, 15.208], [-0.538, -7.558, 14.911], [-4.178, -10.455, 15.108], [1.136, -9.806, 15.27], [-2.605, -12.696, 14.908], [3.014, -11.801, 14.912], [3.756, -9.235, 15.224], [0.092, -12.322, 14.866], [5.991, -11.201, 14.785], [1.891, -14.245, 15.117], [-4.667, -8.908, 17.321], [-3.698, -6.344, 17.211], [-7.377, -9.394, 17.28], [-2.891, -11.134, 17.403], [-1.94, -8.479, 17.342], [-5.636, -11.538, 17.294], [-0.133, -10.745, 17.436], [0.803, -8.082, 17.366], [1.669, -12.852, 17.376], [2.652, -10.333, 17.43], [-1.105, -13.275, 17.371], [4.443, -12.42, 17.316], [5.401, -9.863, 17.346], [-5.918, -9.994, 19.62], [-4.963, -7.402, 19.62], [-4.008, -4.809, 19.62], [-4.128, -12.155, 19.62], [-3.173, -9.562, 19.62], [-2.218, -6.97, 19.62], [-1.383, -11.723, 19.62], [-0.428, -9.13, 19.62], [0.407, -13.883, 19.62], [1.362, -11.291, 19.62], [2.317, -8.698, 19.62], [3.152, -13.451, 19.62], [4.107, -10.858, 19.62], [-3.451, -7.978, 21.887], [-7.151, -11.002, 21.887], [-6.196, -8.41, 21.887], [-1.661, -10.138, 21.887], [-0.707, -7.546, 21.887], [-4.406, -10.57, 21.887], [1.084, -9.706, 21.887], [-2.616, -12.731, 21.887], [2.874, -11.867, 21.887], [3.828, -9.274, 21.887], [0.129, -12.299, 21.887], [5.618, -11.435, 21.887], [1.919, -14.459, 21.887]]}, "work_of_adhesion_is_capped": "The calculated work to part is larger than the metal's own work of cohesion, so the work of adhesion is the latter. The work to part is the interface's, and a margin of under about 0.1 J/m² doesn't settle which would break first.", "notes_on_the_results": {"warnings": ["By PET-MAD's energies of known phases, these two would react, by 0.45 eV an atom. This is their contact before any new phase has grown."]}, "run_times": ["search of a film's placings with PET-MAD (112 atoms): 50 s on 16 vCPUs (AMD EPYC).", "r²SCAN+rVV10 relaxation of a slab, 5 runs (52 to 112 atoms): 37 to 722 s each on 16 vCPUs (AMD EPYC, Intel Xeon)."]}